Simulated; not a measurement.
{"formula": "CuMg2InSe4", "space_group": "Cm", "property": "orbital make-up of the electronic states", "method": {"name": "r²SCAN+rVV10, with Löwdin's projections of the states", "program": "our DFT code", "known_error": "In our tests on 61 crystals, our DFT code and VASP agreed within 0.05 eV on a centre and 1 point on a share nine times in ten, but another choice of orbitals often changes a share by 10 to 60% of itself, and typically moves a centre by 0.1 eV, or by 0.3 for an early metal's d and 0.7 for a metal's p."}, "notes": ["Our DFT code projects the states on free atoms' orbitals, made orthogonal by Löwdin's method, and our own script averages over energy, so counts and shares are approximate.", "A shell's centre is the mean energy of the middle 80% of its filled states, over all its element's atoms, and its marks are the means around their 10% and 90% points. Its count includes its share of the bonds, so a formally empty shell has one too.", "Energies are from the valence-band top, and states are counted down to −12 eV, or −17 for In 5s, In 5p and Se 4p. A shell may have gaps between its marks, so its centre is a mean and needn't be a level. Weight in a distant band can pull a mark far out, and the centre too.", "The shares of the highest filled and the lowest empty state are means over any states that are degenerate with them. Those within 0.3 eV can differ, since a flatter band nearby can outweigh that state.", "The rest of the states lies in shells that aren't named, such as most elements' outer s, or in no orbital, as between the atoms. Most metals' empty p shells aren't projected on, so their neighbours' counts and shares take in part of that weight.", "These states are calculated without spin–orbit coupling, which would split In 5p and Se 4p.", "The remaining notes are on the crystal's structure and ground state.", "r²SCAN+rVV10 puts Cu's and Ag's filled d levels too high, so such a compound's gap is typically 0.6 to 1.1 eV too narrow, and can close."], "structure": {"cell": {"a": 15.263, "b": 4.158, "c": 7.186, "beta": 118.16}, "sites": [["Cu", "2a", 0, 0, 0], ["Mg", "2a", 0.247, 0, 0.587], ["Mg", "2a", 0.743, 0, 0.0988], ["In", "2a", 0.4896, 0, 0.5177], ["Se", "2a", 0.1809, 0, 0.194], ["Se", "2a", 0.4372, 0, 0.809], ["Se", "2a", 0.6842, 0, 0.6994], ["Se", "2a", 0.9367, 0, 0.2609]], "relaxed_in": "r²SCAN+rVV10", "starting_structure": "a calculated one, made by putting other elements into a structure from the Materials Project or the Crystallography Open Database and relaxing it with the learned potential PET-OMat"}, "values": {"filled_shells": {"Cu 3d": {"electrons_per_atom": 9.8, "centre_eV": -1.43, "lower_mark_eV": -3.2, "upper_mark_eV": -0.5}, "In 5s": {"electrons_per_atom": 1.0, "centre_eV": -6.89, "lower_mark_eV": -13.3, "upper_mark_eV": -4.1}, "In 5p": {"electrons_per_atom": 1.6, "centre_eV": null, "lower_mark_eV": null, "upper_mark_eV": -2.3}, "Se 4p": {"electrons_per_atom": 5.0, "centre_eV": -3.34, "lower_mark_eV": -5.1, "upper_mark_eV": -1.6}}, "shares_within_0.3_eV_of_the_valence_band_top_percent": {"Cu 3d": 55, "Se 4p": 41, "In 5p": 1, "the rest": 3}, "shares_within_0.3_eV_of_the_conduction_band_bottom_percent": {"In 5s": 34, "Se 4p": 29, "Cu 3d": 7, "In 5p": 3, "the rest": 27}, "shares_of_the_highest_filled_state_percent": {"Cu 3d": 52, "Se 4p": 46, "the rest": 2}, "shares_of_the_lowest_empty_state_percent": {"In 5s": 36, "Se 4p": 21, "Cu 3d": 6, "In 5p": 3, "the rest": 34}}, "ground_state": {"method": "r²SCAN+rVV10", "program": "our DFT code", "energy_above_hull_meV_per_atom": 45, "magnetic_order": "none"}, "notes_on_the_results": {"notes": ["Part of In 5p lies far down, among the s bands, which pull its lower mark down to −13.5 eV, and can pull its centre too, which comes out at −6.20 eV, so neither is given as a value."]}, "run_times": {"this_property": ["Our DFT code, r²SCAN+rVV10 single point with density of states (8 atoms, 320 k-points, 1,764-point k-mesh for the density of states): 72 s on 16 vCPUs (AMD EPYC)."]}}